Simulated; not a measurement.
{"property": "capture of carriers at a defect's level", "host": "wurtzite GaN", "formula": "GaN", "space_group": "P6_3mc", "defect": "Sc on a site of Ga next to a vacancy of N", "symbol": "Sc_Ga–v_N", "level": "(+2/+1)", "series": ["Capture at the levels of Sc_Ga–v_N in wurtzite GaN", "Capture at the (+2/+1) level of Sc_Ga in wurtzite GaN, alone and with a neighbouring defect", "Capture at the (+2/+1) level of v_N in wurtzite GaN, alone and with a neighbouring defect"], "method": "Every value is calculated by DFT, and not measured, in our plane-wave PAW DFT code. Each is under its method's name: the screened hybrid HSE06; DD-r²SCAN, which is r²SCAN with a share of 1/ε∞ = 0.184 of unscreened exact exchange; the middle-range hybrid HISS; or plain r²SCAN, whose gap is too narrow. The cell has 156 sites, on r²SCAN's lattice, with one mean-value k-point and smooth cutoffs centred on 480 eV (HSE06 and HISS) and 510 eV (DD-r²SCAN and r²SCAN). Each charge's start came from a search of many sites, shapes and spins in r²SCAN and HSE06, on an earlier build. HSE06 relaxed those starts. To find two states that a downhill path joins, one charge's structure is then given the other charge and relaxed. Each method relaxed both states at those spins, and followed each along the line through the minima, with closed shells kept unpolarised. Lower electronic states were searched for at both minima's structures, and not at the other points. The points take a looser SCF tolerance than the default, which moved a test's energy by under 0.2 meV. Where the carrier leaves its orbital on the defect, the difference of the two curves is extended as a straight line. Levels have Kumagai and Oba's correction (Phys. Rev. B 89, 195205), and count from that method's own band edges. The ions beyond the cell are added, as a second vibration that a point charge displaces, to the relaxation energies, Huang–Rhys factors, light, barriers and cross-sections. Cross-sections follow Alkauskas, Yan and Van de Walle (Phys. Rev. B 90, 075202), on each method's anharmonic curves. All take HSE06's electron–phonon coupling with the bands within 26 meV of the edge, uncorrected for the cell's charge, and a point charge's Sommerfeld factor at HSE06's harmonic mean mass. That analysis is by our own code. There is no spin–orbit coupling, dispersion term, vibrational entropy or narrowing of the gap by vibrations.", "lab_check": {"result": "This kind missed most of the marks that were set before it was compared with measurements. Only its levels passed. The figures are HSE06's, mostly for Si, Ge and GaN, and no gate oxide or silicon nitride was checked.", "levels": "Passed in HSE06 and DD-r²SCAN, and missed in the other two. 55 of 57 were found, and missed by 0.13 eV on average (10% of the gap), and by up to 0.67. DD-r²SCAN's missed by 0.13, HISS's by 0.18 and r²SCAN's by 0.28. Differences within a host missed by 0.14 eV, which is 90% of their mean size, though those over 0.2 eV had the right sign in 93% of pairs. The only three in oxides (Ga₂O₃ and ZnO) were all about 0.4 eV too shallow (34 to 71% of their depth). HSE06's gaps of GaN and AlN are 8% too narrow, and the other hybrids' 5 to 16% too wide. Oxides' gaps may be further off.", "relaxation_energies": "Missed. 20 were too large by 0.17 eV on average (53% of the measured mean), as an offset and not a factor, and the other hybrids' were larger still. In GaN about 0.07 eV of that comes from how the measured ones are defined. Changes within a host were good to 28%, and those over 0.1 eV had the right sign in 96% of pairs. Ten phonon energies were 37% too low, largely as they leave out the ions beyond the cell.", "light": "Missed. All 16 energies were too low, by 0.45 eV on average (17%; DD-r²SCAN's missed by 12% and HISS's by 11%) and by up to 1.3 in ZnO, though changes over 0.2 eV within a host all had the right sign. Ten widths in GaN were within 11% on average, but their order was unreliable.", "cross_sections": "Missed badly. 30 of 44 got a value. The 16 that release under three times their relaxation energy were off by a median factor of 10, and by up to 10⁵. The other 14 were off by a median factor of about 6,000, and by up to 10¹⁰ or more, nearly all too low, as were all 7 at attractive centres.", "barriers": "Missed. The cross-sections' own had a value for only 11, which missed by 0.02 eV on average, or as much as their size. Of the 16 classical barriers on the curves, 8 were under 0.1 eV, and the rest were 0.12 to 2.3 eV. So a high barrier or a small cross-section here doesn't show that the real capture is slow."}, "known_error": "A random sample, of 69 levels of 25 defects, was repeated in HSE06 in a cell about twice as large, at one k-point. In gaps over 2 eV the levels moved by 0.3% of the gap on average, the relaxation energies by 1.5% of their mean and the barriers by 5% of theirs. In narrower gaps those were 1.3%, 7% and 27%, the last mostly in a few cases. Cross-sections typically moved under twofold, but at worst by over 10⁵ (in Ge). By the later, fuller set of those repeats, about one in nine distances between the minima, and one in seven Huang–Rhys factors, moved by 10% or more. Searching 26 crossings in all coordinates changed their barriers by about 20% of their mean, and lowered 5 by over 0.1 eV. In a small cell, VASP's HSE06 repeated 172 sums of the two relaxation energies to 0.3% of their mean in the wider gaps, and to 0.5% in the narrower. In one more it ended in another electronic state, and was 55% higher. A barrier that rests on an extended curve is rough. Searching 61 defects again, with three times the random moves, found a lower state at 7 of their 183 stable charges (4%).", "definitions": "Q is the mass-weighted distance along the straight line from the higher charge's minimum (x = 0) to the lower's (x = 1). A charge's relaxation energy is its energy at the other's structure above its own minimum. Its phonon energy is from the cell's curvature along Q about that minimum, and its Huang–Rhys factor counts the phonons in its relaxation. A barrier on the curves is the least classical energy at which the two states meet, with the carrier at its band's edge. Tunnelling or a crossing off the line can make a real activation energy far lower, and a repulsive centre's field adds to it. Marcus's is (released − λ)²/4λ, for the mean relaxation energy λ, where the two are within twofold. A capture is inverted if it releases more than the final charge's relaxation energy. Light's energies are vertical ones, between the level and that band's edge. They're given where they lie in the gap and both charges keep the carrier on the defect, and don't show that it glows. A width is at half height, for a Gaussian. It takes one vibration along the line for all those in the cell, and so is narrower than they would give wherever soft and stiff ones both take part. A cross-section is for direct capture by many phonons alone, into one final structure, and is the coefficient over √(3kT/m), with the density-of-states mass. It leaves out capture through excited or hydrogen-like states, other vibrations, Auger capture and light, so a real one can be far larger. The carrier is taken to be in its band, though many oxides trap holes by themselves. A host's atom between the sites, with an empty site beside it, has sometimes just swung aside by about 1 Å, with its bonds whole. A small v is a vacancy.", "notes_with_values_in_HSE06_unless_they_name_another_method": ["Some of these results are doubtful; see the notes after them."], "band_gap_eV": {"HSE06": 3.21, "DD-r²SCAN": 3.69, "HISS": 4.06, "r²SCAN": 2.36}, "level_above_valence_band_eV": {"HSE06": 0.38, "DD-r²SCAN": 0.66, "HISS": 0.82, "r²SCAN": -0.12}, "distance_between_the_minima_u½Å": {"HSE06": 3.56, "DD-r²SCAN": 3.57, "HISS": 3.64, "r²SCAN": 3.36}, "longest_move_of_an_atom_Å": {"HSE06": 0.26, "DD-r²SCAN": 0.27, "HISS": 0.27, "r²SCAN": 0.25}, "part_of_each_relaxation_energy_from_ions_beyond_the_cell_eV": 0.14, "states": [{"charge": 2, "net_spin_μB": 1, "structure_in_HSE06": "One Sc lies on a 4-fold site of Ga, with 3 N at 2.02 to 2.05 Å. A 4-fold site of N is empty, 1.86 Å from the Sc.", "relaxation_is_a_rough_one_from_an_extended_curve_in": "r²SCAN", "relaxation_energy_eV": {"HSE06": 0.76, "DD-r²SCAN": 0.8, "HISS": 0.9, "r²SCAN": 0.6}, "phonon_energy_meV": {"HSE06": 20, "DD-r²SCAN": 21, "HISS": 21, "r²SCAN": 19}, "Huang_Rhys_factor": {"HSE06": 32.0, "DD-r²SCAN": 33.0, "HISS": 37.0, "r²SCAN": 25.0}}, {"charge": 1, "net_spin_μB": 0, "structure_in_HSE06": "One Sc lies on a 4-fold site of Ga, with 3 N at 2.03 to 2.05 Å. A 4-fold site of N is empty, 1.86 Å from the Sc.", "relaxation_energy_eV": {"HSE06": 0.89, "DD-r²SCAN": 0.91, "HISS": 0.97, "r²SCAN": 0.79}, "phonon_energy_meV": {"HSE06": 24, "DD-r²SCAN": 24, "HISS": 24, "r²SCAN": 23}, "Huang_Rhys_factor": {"HSE06": 33.0, "DD-r²SCAN": 34.0, "HISS": 36.0, "r²SCAN": 30.0}}], "electron_capture": {"reaction": "Sc_Ga–v_N(+2) + e⁻ → Sc_Ga–v_N(+1)", "centre": "attractive", "energy_released_eV": {"HSE06": 2.83, "DD-r²SCAN": 3.03, "HISS": 3.24, "r²SCAN": 2.49}, "Marcus's_barrier_eV": {"HSE06": 1.22, "DD-r²SCAN": 1.4, "HISS": 1.42, "r²SCAN": 1.15}, "emitted_light_eV": {"HSE06": 1.94, "DD-r²SCAN": 2.13, "HISS": 2.27, "r²SCAN": 1.69}, "its_width_at_0_K_eV": {"HSE06": 0.4, "DD-r²SCAN": 0.41, "HISS": 0.42, "r²SCAN": 0.39}, "doubts_on_the_cross_section": "In HSE06 the capture releases over three times its relaxation energy, where one vibration gives far too little, and other routes usually take over. An attractive centre often captures much faster through its hydrogen-like states.", "direct_multiphonon_cross_section_at_300_K_cm²": {"HSE06": 1.1e-23, "DD-r²SCAN": "under 1e-24", "HISS": "under 1e-24", "r²SCAN": 1.2e-21}, "in_HSE06": {"coupling_eV_per_u½Å": 0.043, "coupling_taken_at": "Sc_Ga–v_N(+1)", "Sommerfeld_factor_at_300_K": 15.0, "coefficient_at_300_K_cm³_per_s": 2.9e-16, "cross_section_cm²": {"150 K": "under 1e-24", "450 K": 6.2e-22}, "its_activation_energy_near_300_K_eV": 0.23}}, "hole_capture": {"reaction": "Sc_Ga–v_N(+1) + h⁺ → Sc_Ga–v_N(+2)", "centre": "repulsive", "energy_released_eV": {"HSE06": 0.38, "DD-r²SCAN": 0.66, "HISS": 0.82, "r²SCAN": -0.12}, "barrier_on_the_curves_eV": {"HSE06": 0.06, "DD-r²SCAN": 0.01, "HISS": 0.0}, "Marcus's_barrier_eV": {"HSE06": 0.06, "DD-r²SCAN": 0.01, "HISS": 0.0, "r²SCAN": 0.24}, "absorbed_light_that_frees_the_carrier_eV": {"HSE06": 1.27, "DD-r²SCAN": 1.56, "HISS": 1.79, "r²SCAN": 0.67}, "direct_multiphonon_cross_section_at_300_K_cm²": {"HSE06": 9.9e-18, "DD-r²SCAN": 7.3e-17, "HISS": 8.7e-17, "r²SCAN": 1.9e-21}, "its_range_among_the_hybrids_in_decades": 0.9, "in_HSE06": {"coupling_eV_per_u½Å": 0.021, "coupling_taken_at": "Sc_Ga–v_N(+2)", "Sommerfeld_factor_at_300_K": 0.0056, "coefficient_at_300_K_cm³_per_s": 1e-10, "cross_section_cm²": {"150 K": 9.6e-19, "450 K": 2.8e-17}, "its_activation_energy_near_300_K_eV": 0.07}}, "agreement_between_methods": {"the_level_lies": {"in the gap's lower half": "HSE06, DD-r²SCAN and HISS", "outside the gap": "r²SCAN"}, "the_lower_barrier_on_the_curves_is": {"the hole's": "HSE06, DD-r²SCAN, HISS and r²SCAN"}, "the_electron's_capture_is": {"inverted": "HSE06, DD-r²SCAN, HISS and r²SCAN"}, "the_hole's_capture_is": {"not inverted": "HSE06, DD-r²SCAN, HISS and r²SCAN"}, "range_of_λ_among_the_hybrids_as_percent_of_its_mean": 13}, "atoms_in_HSE06": {"orbital_that_takes_the_carrier": "By Löwdin's projections at x = 0.5 and one k-point, which can make like atoms differ, it has 15% on Ga2 (mostly p), 15% on Ga1 (mostly p), 12% on Ga3 (mostly p) and 11% on Sc1 (mostly d), and 7% on the half of the atoms that is furthest from the defect.", "bonds_and_near_distances_that_change_most_Å_from_+2_to_+1": ["Ga3–Ga2 3.615 → 3.210", "Ga1–Ga3 3.613 → 3.209", "Ga1–Ga2 3.549 → 3.183", "N4–Ga3 1.891 → 1.939", "Ga1–N5 1.895 → 1.942", "N6–Ga2 1.895 → 1.942", "Ga2–N8 1.899 → 1.946", "Ga1–N7 1.899 → 1.946", "Ga3–N9 1.878 → 1.913"], "shortest_distances_between_a_vacancy's_neighbours_Å": ["Ga–Sc 3.35 → 3.15 (3.18 in the perfect crystal)", "Ga–Sc 3.34 → 3.17 (3.18 in the perfect crystal)", "Ga–Sc 3.34 → 3.17 (3.18 in the perfect crystal)", "Ga–Ga 3.55 → 3.18 (3.18 in the perfect crystal)", "Ga–Ga 3.61 → 3.21 (3.18 in the perfect crystal)", "Ga–Ga 3.61 → 3.21 (3.18 in the perfect crystal)"], "columns": "atom | place at x = 0, in Å from the defect's middle | move to x = 1, in Å | moments at x = 0 and 1, in μB", "nearest_atoms": ["Sc1 | 0.77 0.44 0.28 | 0.00 0.00 0.00 | 0.20 0.00", "N1 | 0.82 2.38 -0.29 | 0.00 0.01 0.00 | 0.00 0.00", "N2 | 2.47 -0.47 -0.29 | 0.01 0.00 0.00 | 0.00 0.00", "N3 | 0.82 0.47 2.32 | 0.00 0.00 0.01 | 0.00 0.00", "Ga1 | -0.79 -2.50 0.43 | -0.02 0.20 -0.08 | 0.14 0.00", "Ga2 | -2.57 0.57 0.43 | 0.16 -0.12 -0.08 | 0.14 0.00", "Ga3 | -0.80 -0.46 -2.55 | -0.02 -0.01 0.26 | 0.11 0.00", "N4 | 0.83 0.48 -2.81 | -0.02 -0.01 0.02 | 0.02 0.00", "N5 | 0.83 -3.18 -0.28 | -0.02 0.01 0.00 | 0.03 0.00", "N6 | -2.34 2.31 -0.28 | 0.00 -0.02 0.00 | 0.03 0.00", "N7 | -0.77 -2.28 2.31 | 0.00 0.01 -0.02 | 0.03 0.00", "N8 | -2.36 0.47 2.31 | 0.01 -0.01 -0.02 | 0.03 0.00", "N9 | -2.39 0.49 -2.88 | 0.01 -0.01 0.01 | 0.02 0.00"]}, "curves_in_HSE06": {"columns": "x | Q in u½Å | the cell's energy in eV above its own minimum, of Sc_Ga–v_N(+2) | of Sc_Ga–v_N(+1). Brackets mark a point that the curve leaves out, as one charge's electrons are changing their state there or before it, and a dash one that wasn't obtained.", "points": ["-2.16 | -7.69 | 2.597 | (5.553)", "-1.56 | -5.55 | 1.389 | 4.004", "-1.00 | -3.56 | 0.588 | 2.642", "-0.47 | -1.68 | 0.135 | 1.529", "0.00 | 0.00 | 0.000 | 0.746", "0.25 | 0.89 | 0.039 | 0.432", "0.50 | 1.78 | 0.157 | 0.198", "0.75 | 2.67 | 0.352 | 0.051", "1.00 | 3.56 | 0.616 | 0.000", "1.42 | 5.04 | (1.025) | 0.153", "1.82 | 6.46 | – | 0.618", "2.21 | 7.86 | – | 1.421", "2.60 | 9.25 | – | 2.630"]}, "host_crystal": {"primitive_cell_Å": ["3.1839 0.0000 0.0000", "-1.5920 2.7574 0.0000", "0.0000 0.0000 5.1846"], "supercell_matrix": [[3, -1, 1], [-2, -3, 2], [1, -2, -2]], "nearest_image_Å": 12.6, "means_over_directions_in_r²SCAN": {"optical_permittivity": 5.43, "static_permittivity": 9.95, "mean_longitudinal_optical_phonon_meV": 91}, "masses_of_one_band_and_valley_in_HSE06": {"electron": {"density_of_states": 0.2, "harmonic_mean": 0.2}, "hole": {"density_of_states": 1.4, "harmonic_mean": 0.51}}}, "notes_on_the_results": {"notes_with_values_in_HSE06_unless_they_name_another_method": ["In r²SCAN the level lies outside the gap, so one of the two charges would give up its carrier to a band."]}, "run_times": ["HSE06 relaxation and search for lower electronic states in our DFT code, 3 runs (155 atoms): 18 to 24 s each on one H200.", "HSE06 in our DFT code: both charges' relaxations, the points of both curves, and the searches for lower electronic states (155 atoms): 128 s on one H200.", "HSE06 relaxation of the perfect supercell, and band edges in the primitive cell, in our DFT code (156 atoms): 19 s on one H200.", "HSE06 electron–phonon couplings with the band edges in our DFT code (155 atoms): 98 s on one H200.", "DD-r²SCAN in our DFT code: both charges' relaxations, the points of both curves, and the searches for lower electronic states (155 atoms): 163 s on one H200.", "DD-r²SCAN relaxation of the perfect supercell, and band edges in the primitive cell, in our DFT code (156 atoms): 17 s on one H200.", "HISS in our DFT code: both charges' relaxations, the points of both curves, and the searches for lower electronic states (155 atoms): 206 s on one H200.", "HISS relaxation of the perfect supercell, and band edges in the primitive cell, in our DFT code (156 atoms): 28 s on one H200.", "r²SCAN in our DFT code: both charges' relaxations, the points of both curves, and the searches for lower electronic states (155 atoms): 858 s on 32 vCPUs (Intel Xeon).", "r²SCAN relaxation of the perfect supercell, and band edges in the primitive cell, in our DFT code (156 atoms): 12 s on one H200."]}